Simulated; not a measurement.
{"formula": "SmMg2H7", "space_group": "P4_12_12", "property": "Pockels effect", "method": {"name": "r²SCAN perturbation theory for χ⁽²⁾, the Raman tensors, the Born charges and the vibrations at Γ, in a clamped cell at 0 K and at low optical frequency", "program": "Our DFT code, with our own scripts for combining those by Veithen, Gonze and Ghosez's formula", "known_error": "In our tests on ten bulk crystals with gaps over 1.5 eV in r²SCAN, a main entry was typically 16% from the measured one and 0.6 to 1.3 times it, but three or four times off against films of AlN and GaN, and other entries were rougher."}, "notes": ["r is in Voigt's notation, with x, y and z along a, b and c. Symmetry gives the entries that aren't listed, and all change sign in the inverted crystal.", "Each largest value is over all polarisations of the light and directions of the field. The field's sense, which isn't given, is the one that makes r positive, and its parts' signs follow that.", "A field E changes the refractive index n by −n³rE/2.", "The tests that give the known error had no compound of Sm.", "The remaining notes are on the crystal's structure and ground state.", "Sm is calculated as trivalent, with its 4f electrons held in the core, so their moment and levels are left out. Its PAW file is pslibrary's, regenerated with an added f projector that was set by agreement with VASP.", "Sm's empty 4f level may really lie below the conduction band, and narrow the gap.", "The gap in r²SCAN is usually too narrow, unless a real 4f level lies inside it."], "values": {"largest_r_pm_per_V": 0.69, "largest_n3r_pm_per_V": 9.66, "largest_n3r_over_the_permittivity_along_the_field_pm_per_V": 0.5, "of_the_largest_r": {"light_polarised": "at θ = 45° from z, at any φ", "field": "at θ = 90° from z and at the light's φ plus 90°", "electrons_part_pm_per_V": 0.0, "ions_part_pm_per_V": 0.69, "clamped_permittivity_along_the_field": 19.3, "vibrations_that_give_most": [{"frequency_cm-1": 564, "part_pm_per_V": 0.59, "kinetic_energy": "96% on H"}, {"frequency_cm-1": 100, "part_pm_per_V": 0.31, "kinetic_energy": "95% on Sm"}]}, "r_pm_per_V": {"r41": 0.69}, "electrons_parts_pm_per_V": {"r41": 0.0}, "ions_parts_pm_per_V": {"r41": 0.69}, "refractive_indices_for_light_polarised": {"across c": 2.39, "along c": 2.424}}, "structure": {"cell": {"a": 6.198, "c": 9.351}, "sites": [["Sm", "4a", 0.2275, 0.2275, 0], ["Mg", "8b", 0.0302, 0.738, 0.9006], ["H", "4a", 0.7462, 0.7462, 0], ["H", "8b", 0.0261, 0.9615, 0.3777], ["H", "8b", 0.065, 0.4233, 0.824], ["H", "8b", 0.1586, 0.6909, 0.5041]], "relaxed_in": "r²SCAN", "starting_structure": "a calculated one from the Materials Project"}, "ground_state": {"method": "r²SCAN", "program": "our DFT code", "energy_above_hull_meV_per_atom": 33, "magnetic_order_without_4f_moments": "none"}, "notes_on_the_results": {"notes": ["The electrons' response keeps r²SCAN's own gap, which is about 2.9 eV on its k-mesh, though a mesh can miss the band edges. The cell is clamped, as above its acoustic resonances, so the part that a piezoelectric strain adds is left out.", "The product n³r is largest for about the same light and field as r.", "The ratio of n³r to the clamped permittivity along the field is largest for about the same light and field as r."]}, "run_times": {"this_property": ["Our DFT code, r²SCAN DFPT Raman tensors and χ⁽²⁾ with their ground state (40 atoms, 18 k-points, 144-point k-mesh for the field's response in a reduced basis): 12 min on 16 vCPUs (Intel Xeon).", "Our DFT code, r²SCAN DFPT Γ-point phonons, permittivity and Born charges with their ground state (40 atoms, 36 k-points, 144-point k-mesh for the field's response in a reduced basis): 6.1 min on 16 vCPUs (AMD EPYC).", "Together these used 4.7 vCPU-hours."]}}